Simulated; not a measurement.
{"material": "ScRu on 3C-SiC(110)", "family": "contacts to silicon carbide", "design": {"semiconductor": "3C-SiC", "face": "(110)", "contact": "ScRu"}, "name": "ScRu on 3C-SiC(110)", "semiconductor": "3C-SiC", "semiconductor_face": "(110)", "contact": "ScRu", "contact_structure": "relaxed from COD 1523180", "contact_space_group": "Pm-3m", "spin": "none, so any magnetic order is left out", "terminating_element": null, "segregated_element": null, "method": "Periodic cells of alternating semiconductor and contact, each with two interfaces and its own orientation of the contact, which takes the strain. The learned potential PET-MAD chose each cell's endings and arrangement. Our DFT code then relaxed all but the semiconductor's middle in r²SCAN (PAW, 480 eV). A barrier joins r²SCAN's Fermi level to the bulk's HSE06 band edges through the electrostatic potential in that middle, with spin–orbit coupling in the valence edge. It and the interface energy are means of the cell's two interfaces. The interface energy is against the bulk semiconductor and the strained contact, whose strain energy is the learned potential's, at the chemical potentials given, which are in the middle of any range that is left free, and against the pure element for any added atoms. That with no reservoir has each cell at the potentials that favour it least, of those that the two crystals allow. A relaxation has settled once its forces are under 0.12 eV/Å and the next step promises under 0.03 eV, or once they are under 0.35 eV/Å and two steps have gained under 0.03 eV.", "check_against_measurements": {"summary": "This method failed its comparison with measurements on such contacts. Against 8 published barriers of cleanly laid or reacted contacts on bare 6H-SiC, it was 0.39 eV off (root mean square), and 0.18 eV too high on average. Seven more, on oxygen-covered 3C-SiC, were 0.71 eV too low. Over all 15, the difference between two contacts was 0.51 eV off, which is worse than the 0.41 eV of predicting none, and had the right sign in only 12 of 23 pairs that differ by 0.2 eV or more. Most compounds, and interface energies, are unchecked. The calculated gaps are 0.11 to 0.14 eV under the measured ones in Hara's thesis (Kyoto University). So these values are this method's, and aren't known to be a real contact's.", "properties": {}}, "notes": ["with one cell, the barrier is that of the arrangement found, and another search could give a different one", "every interface is clean and at 0 K; the search lets the outer 3 to 4 Å of each crystal mix, which for a reactive metal can take up most or all of the contact, as that may be only 11 Å thick", "the search is short and can miss the lowest arrangement, and the barriers have no image lowering or band bending", "the k-mesh is shifted to leave out the zone's centre, so states at a band's very edge aren't sampled; a negative barrier means that the Fermi level lies in the band, and its size is rough", "VASP supplied the band edges' small steps from the k-mesh to the true extrema, and the spin–orbit shift"], "electron_barrier_eV": 0.61, "hole_barrier_eV": 1.61, "hse06_band_gap_eV": 2.22, "interface_energy_J_per_m2": 0.75, "interface_energy_with_no_reservoir_J_per_m2": 0.75, "values_are": "means over the cells", "cells_without_a_result": 0, "barrier_standard_error_eV": 0.27, "barrier_standard_error_is": "from the 0.27 eV by which such a contact's cells usually scatter", "chemical_potentials_against_the_elements_eV": {"Si": -0.36, "C": -0.36, "Sc": -0.58, "Ru": -0.58}, "cells": [{"contact_face": "(110)", "contact_strains_percent": [-3.6, -3.6], "area_angstrom2": 26.8, "formula": "C24Ru12Sc12Si24", "electron_barrier_eV": 0.61, "hole_barrier_eV": 1.61, "interface_energy_J_per_m2": 0.75, "k_mesh": [6, 6, 1], "largest_force_eV_per_angstrom": 0.05, "relaxation_settled": true, "thickest_mixed_layer_angstrom": 0.0, "contact_atoms": 24, "contact_atoms_over_3.6_angstrom_from_the_semiconductors": 16, "structure_from_the_learned_potential": {"lattice_angstrom": [[3.079, 4.354, 0.0], [-3.079, 4.354, 0.0], [-1.55, 0.001, 32.3]], "species": ["Sc", "Sc", "Ru", "Ru", "Ru", "Ru", "Sc", "Sc", "C", "C", "Si", "Si", "Si", "Si", "C", "C", "Si", "C", "Si", "C", "Si", "C", "Si", "C", "Si", "C", "Si", "C", "Si", "C", "Si", "C", "Si", "C", "Si", "C", "Si", "C", "Si", "C", "Si", "C", "Si", "C", "Si", "C", "Si", "C", "C", "C", "Si", "Si", "Si", "Si", "C", "C", "Sc", "Sc", "Ru", "Ru", "Ru", "Ru", "Sc", "Sc", "Ru", "Ru", "Sc", "Sc", "Ru", "Ru", "Sc", "Sc"], "cartesian_positions_angstrom": [[1.54, 6.459, -12.685], [-1.539, 6.458, -12.685], [-0.0, 4.284, -12.594], [-0.0, 8.637, -12.594], [-0.0, 2.099, -10.323], [-0.0, 6.453, -10.323], [1.54, 4.311, -10.231], [-1.539, 4.311, -10.231], [-0.0, 7.649, -8.462], [-0.0, 3.295, -8.462], [1.54, 2.193, -8.399], [-1.539, 2.193, -8.399], [0.001, -0.002, -6.956], [0.001, 4.352, -6.956], [-1.539, 5.422, -6.911], [1.54, 5.422, -6.911], [-1.539, 6.532, -5.381], [0.0, 7.621, -5.398], [-1.539, 2.178, -5.381], [0.001, 3.267, -5.398], [-3.079, 4.354, -3.848], [-1.539, 5.442, -3.848], [0.0, 4.354, -3.848], [1.539, 5.442, -3.848], [-1.539, 6.531, -2.309], [0.0, 7.619, -2.309], [-1.539, 2.177, -2.309], [0.0, 3.265, -2.309], [-3.079, 4.354, -0.77], [-1.539, 5.442, -0.77], [0.0, 4.354, -0.77], [1.539, 5.442, -0.77], [-1.539, 6.531, 0.77], [0.0, 7.619, 0.77], [-1.539, 2.177, 0.77], [0.0, 3.265, 0.77], [-3.079, 4.354, 2.309], [-1.539, 5.442, 2.309], [0.0, 4.354, 2.309], [1.539, 5.442, 2.309], [-1.539, 6.531, 3.848], [0.0, 7.619, 3.848], [-1.539, 2.177, 3.848], [0.0, 3.265, 3.848], [-3.079, 4.355, 5.381], [-1.54, 5.443, 5.397], [-0.0, 4.355, 5.381], [1.539, 5.443, 5.397], [-0.0, 3.243, 6.911], [-0.0, 7.597, 6.911], [-1.539, 2.172, 6.957], [1.539, 2.172, 6.957], [-0.0, 4.367, 8.399], [-0.0, 0.014, 8.399], [1.539, 5.469, 8.462], [-1.54, 5.469, 8.462], [-0.001, 6.486, 10.232], [-0.001, 2.132, 10.233], [1.538, 4.274, 10.325], [-1.54, 4.274, 10.325], [1.536, 6.459, 12.594], [-1.542, 6.459, 12.594], [-0.002, 8.634, 12.684], [-0.002, 4.28, 12.684], [1.533, 4.275, 14.994], [-1.546, 4.275, 14.994], [-0.006, 2.097, 14.97], [-0.006, 6.451, 14.97], [-1.549, 6.454, 17.304], [1.53, 6.454, 17.304], [-0.009, 8.63, 17.327], [-0.009, 4.276, 17.327]]}, "structure_relaxed_in_r2scan": {"lattice_angstrom": [[3.079, 4.354, 0.0], [-3.079, 4.354, 0.0], [-1.546, 0.009, 32.327]], "species": ["Sc", "Sc", "Ru", "Ru", "Ru", "Ru", "Sc", "Sc", "C", "C", "Si", "Si", "Si", "Si", "C", "C", "Si", "C", "Si", "C", "Si", "C", "Si", "C", "Si", "C", "Si", "C", "Si", "C", "Si", "C", "Si", "C", "Si", "C", "Si", "C", "Si", "C", "Si", "C", "Si", "C", "Si", "C", "Si", "C", "C", "C", "Si", "Si", "Si", "Si", "C", "C", "Sc", "Sc", "Ru", "Ru", "Ru", "Ru", "Sc", "Sc", "Ru", "Ru", "Sc", "Sc", "Ru", "Ru", "Sc", "Sc"], "cartesian_positions_angstrom": [[1.54, 6.449, -12.689], [-1.538, 6.449, -12.689], [0.001, 4.284, -12.624], [0.001, 8.638, -12.624], [0.001, 2.055, -10.331], [0.001, 6.408, -10.331], [1.54, 4.297, -10.248], [-1.538, 4.297, -10.248], [0.001, 7.653, -8.472], [0.001, 3.3, -8.472], [1.54, 2.204, -8.394], [-1.538, 2.204, -8.394], [0.001, 0.002, -6.95], [0.002, 4.356, -6.95], [-1.538, 5.427, -6.909], [1.541, 5.428, -6.908], [-1.539, 6.536, -5.379], [-0.0, 7.623, -5.396], [-1.539, 2.184, -5.378], [0.0, 3.269, -5.396], [-3.079, 4.354, -3.848], [-1.539, 5.442, -3.848], [0.0, 4.354, -3.848], [1.539, 5.442, -3.848], [-1.539, 6.531, -2.309], [0.0, 7.619, -2.309], [-1.539, 2.177, -2.309], [0.0, 3.265, -2.309], [-3.079, 4.354, -0.77], [-1.539, 5.442, -0.77], [0.0, 4.354, -0.77], [1.539, 5.442, -0.77], [-1.539, 6.531, 0.77], [0.0, 7.619, 0.77], [-1.539, 2.177, 0.77], [0.0, 3.265, 0.77], [-3.079, 4.354, 2.309], [-1.539, 5.442, 2.309], [0.0, 4.354, 2.309], [1.539, 5.442, 2.309], [-1.539, 6.531, 3.848], [0.0, 7.619, 3.848], [-1.539, 2.177, 3.848], [0.0, 3.265, 3.848], [-3.078, 4.36, 5.378], [-1.539, 5.446, 5.395], [-0.0, 4.36, 5.378], [1.539, 5.446, 5.395], [-0.001, 3.251, 6.907], [-0.001, 7.604, 6.907], [-1.54, 2.179, 6.948], [1.538, 2.18, 6.948], [-0.001, 4.381, 8.392], [-0.001, 0.028, 8.392], [1.538, 5.477, 8.47], [-1.54, 5.477, 8.47], [-0.002, 6.476, 10.245], [-0.002, 2.122, 10.245], [1.537, 4.233, 10.328], [-1.541, 4.233, 10.328], [1.536, 6.464, 12.62], [-1.543, 6.464, 12.62], [-0.003, 8.63, 12.685], [-0.003, 4.276, 12.685], [1.534, 4.265, 14.995], [-1.544, 4.265, 14.995], [-0.005, 2.084, 14.993], [-0.005, 6.438, 14.993], [-1.545, 6.443, 17.326], [1.534, 6.443, 17.326], [-0.006, 8.616, 17.328], [-0.006, 4.262, 17.328]]}}], "run_times": ["structure search with the learned potential PET-MAD, 2 runs (72 to 120 atoms): 549 to 645 s each on 16 vCPUs (AMD EPYC).", "r²SCAN relaxation in our DFT code (72 atoms): 67 s on 16 vCPUs (Intel Xeon).", "r²SCAN single point in our DFT code (72 atoms): 139 s on 16 vCPUs (Intel Xeon)."]}